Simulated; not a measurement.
{"formula": "Li2CoSnS4", "space_group": "Pc", "property": "band gap and magnetic moments under pressure", "method": {"name": "r²SCAN, from cells of slightly less and more volume with the shape and atoms relaxed, at 0 K", "program": "dft", "known_error": "In our tests of r²SCAN on nine mostly stiff crystals without moments, the gap's dE/d ln V was on average 1.0 eV from the measured one and its dE/dP 7 meV per GPa, though a soft crystal's error per GPa can be many times that, and those tests say nothing of a magnet's slopes."}, "notes": ["The slopes leave out spin–orbit coupling, which can change them.", "The remaining notes are on the crystal's structure and ground state.", "r²SCAN can choose the wrong magnetic order, or give one to a crystal that really has none."], "caution": "Some of these results are doubtful; see the notes after them.", "values": {"gap_slope_with_pressure_meV_per_GPa": -12.2, "gap_slope_with_log_volume_eV": 0.51, "least_direct_gap_slope_with_log_volume_eV": 0.23, "log_moment_slope_with_log_volume": 0.04, "hydrostatic_bulk_modulus_GPa": 41.9}, "structure": {"cell": {"a": 6.365, "b": 6.707, "c": 10.184, "beta": 128.68}, "sites": [["Li", "2a", 0, 0.1628, 0], ["Li", "2a", 0.2536, 0.3359, 0.753], ["Co", "2a", 0.5018, 0.1725, 0.5041], ["Sn", "2a", 0.7454, 0.3282, 0.2501], ["S", "2a", 0.1354, 0.1752, 0.4995], ["S", "2a", 0.3767, 0.3169, 0.2607], ["S", "2a", 0.6195, 0.1504, 0.0041], ["S", "2a", 0.8565, 0.3306, 0.7406]], "relaxed_in": "r²SCAN", "starting_structure": "a measured one from the Crystallography Open Database"}, "ground_state": {"method": "r²SCAN", "program": "dft", "energy_above_hull_meV_per_atom": 0, "band_gap_eV": 1.53, "band_gap_with_spin_orbit_eV": 1.52, "magnetic_order": "antiferromagnetic"}, "notes_on_the_results": {"notes": ["With 2% less and more volume (steps of 0.02 in ln V), and the shape and atoms relaxed, in the same magnetic order, the pressure changes by +0.88 and −0.80 GPa, which is a bulk modulus of 41.9 GPa. Each 1% of volume changes a by 0.30%, b by 0.29% and c by 0.36%, and the angles too.", "The r²SCAN gap changes by −11 meV when squeezed and by +10 meV when stretched, so dE/d ln V is 0.51 eV and dE/dP is −12.2 meV per GPa.", "The least direct gap changes by −5 meV when squeezed and by +4 meV when stretched, so its dE/d ln V is 0.23 eV and its dE/dP is −5.5 meV per GPa.", "The integral of the spin density's size, which is 0.38 μB per atom, changes by −0.07% when squeezed and by +0.07% when stretched, so d ln m/d ln V is 0.04.", "A slope of under 1 eV in the volume is within the method's error, so even its sign is unsure.", "The remaining notes are on the crystal's structure and ground state.", "Without a U, the gap in r²SCAN of a compound with moments on an open d shell can be several times too narrow."]}, "run_times": {"this_property": ["r²SCAN relaxation in a fixed cell, 9 runs (32 atoms, 60 k-points, spin-polarised): from 1.8 min (3 steps) to 4.7 min (4 steps) on 16 vCPUs (AMD EPYC), summing to 23 min.", "r²SCAN single point with band energies, 3 runs (32 atoms, 60 k-points, bands at 38 k-points, spin-polarised): 96 s to 1.9 min each on 16 vCPUs (AMD EPYC), summing to 5.3 min.", "Together these used 7.6 vCPU-hours."]}}